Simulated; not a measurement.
{"formula": "LaIr2Sb2", "space_group": "P4/nmm", "property": "magnetic moments under pressure", "method": {"name": "r²SCAN, from cells of slightly less and more volume with the shape and atoms relaxed, at 0 K", "program": "dft", "known_error": "In our tests of r²SCAN on three strongly magnetic metals, the net moment's fall with pressure was within 12% of the measured one in two of them, but three times too small in YFe₂, and in 29 crystals whose d ln m/d ln V was 1 or more, another meta-GGA found no magnetic order in half, and typically differed by a factor of two in the rest."}, "notes": ["The values leave out spin–orbit coupling.", "The remaining notes are on the crystal's structure and ground state.", "The magnetic orders were compared without spin–orbit coupling, which is strong on Ir, and can change which is lowest.", "r²SCAN can give a metal moments that are too large, or that the real one lacks, and can choose the wrong order."], "caution": "The crystal's structure or ground state is in some doubt; see the notes after the results.", "structure": {"origin_choice": 2, "cell": {"a": 4.577, "c": 10.459}, "sites": [["La", "2c", 0.25, 0.25, 0.2467], ["Ir", "2a", 0.75, 0.25, 0], ["Ir", "2c", 0.25, 0.25, 0.6207], ["Sb", "2b", 0.75, 0.25, 0.5], ["Sb", "2c", 0.25, 0.25, 0.8684]], "relaxed_in": "r²SCAN", "starting_structure": "a calculated one, made by putting other elements into a structure from the Materials Project or the Crystallography Open Database and relaxing it with the learned potential PET-OMat"}, "values": {"log_moment_slope_with_log_volume": 4.24, "hydrostatic_bulk_modulus_GPa": 137}, "ground_state": {"method": "r²SCAN", "program": "dft", "energy_above_hull_meV_per_atom": 21, "magnetic_order": "ferromagnetic", "kind_of_order_is_decided_in_this_method": false}, "notes_on_the_results": {"notes": ["With 2% less and more volume (steps of 0.02 in ln V), and the shape and atoms relaxed, in the same magnetic order, the pressure changes by +2.87 and −2.62 GPa, which is a bulk modulus of 137 GPa. Each 1% of volume changes a by 0.43% and c by 0.14%.", "The integral of the spin density's size, which is 0.09 μB per atom, changes by −8.80% when squeezed and by +8.17% when stretched, so d ln m/d ln V is 4.24. The net moment changes by −0.039 and +0.037 μB per formula unit.", "The remaining notes are on the crystal's structure and ground state.", "The magnetic order is undecided, since the lowest states are too close to rank with confidence."]}, "run_times": {"this_property": ["r²SCAN relaxation in a fixed cell, 7 runs (10 atoms, 384 k-points, spin-polarised): from 14 s (1 step) to 33 s (4 steps) on 16 vCPUs (AMD EPYC), summing to 2.7 min."]}}